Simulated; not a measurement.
{"formula": "La2Y2Ru", "space_group": "C2/m", "property": "Bader charges", "method": {"name": "r²SCAN, with Bader's analysis of the density", "program": "our DFT code", "known_error": "In our tests on over 100 crystals, our DFT code's and VASP's mean charges of an element differed by 0.01 e in the median, and by about 0.3 e at most, in perchlorates, where our DFT code's match a calculation with all the electrons."}, "notes": ["Sites are numbered by element in the order of the structure's list, and are given only where an element's atoms differ by 0.05 e or more.", "A Bader charge is not an oxidation state: in a salt it's usually smaller, and in an alloy it also counts how the atoms share the space.", "Our own script averages the atoms' charges, and gives any maximum of the density on a bond between two like atoms of a non-metal or metalloid to those atoms.", "Electrons between the atoms, as in an electride, count as an atom's unless the density has a maximum there."], "caution": "The crystal's structure or ground state is in some doubt; see the notes after the results.", "structure": {"cell": {"a": 24.381, "b": 4.276, "c": 6.174, "beta": 91.12}, "sites": [["La", "4i", 0.0537, 0, 0.2608], ["La", "4i", 0.31, 0, 0.5478], ["Y", "4i", 0.1883, 0, 0.9751], ["Y", "4i", 0.4304, 0, 0.2276], ["Ru", "4i", 0.127, 0, 0.5897]], "relaxed_in": "r²SCAN", "starting_structure": "a calculated one from the Alexandria database"}, "values": {"mean_charges_e": {"La": 0.64, "Y": 0.59, "Ru": -2.47}, "charges_of_unlike_sites_e": {"La1": 0.6, "La2": 0.69, "Y1": 0.51, "Y2": 0.68}, "mean_basin_volumes_Å3": {"La": 32.3, "Y": 30.2, "Ru": 35.9}}, "ground_state": {"method": "r²SCAN", "program": "our DFT code", "energy_above_hull_meV_per_atom": 66, "magnetic_order": "ferromagnetic"}, "notes_on_the_results": {"notes": ["The remaining notes are on the crystal's structure and ground state.", "DFT often gives a metal weak moments that the real one lacks, so this one's may not be real."]}, "run_times": {"this_property": ["Our DFT code, r²SCAN single point with Bader charges (10 atoms, 336 k-points, spin-polarised): 47 s on 16 vCPUs (AMD EPYC)."]}}